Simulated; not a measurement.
{"step": "Rh(cod)(Cp)* → Rh(Cp)* + cod*", "covered_by": "H*, 20 in the cell, or 11.2 a nm²", "abbreviations": {"cod": "1,5-cyclooctadiene, C8H12", "Cp": "cyclopentadienyl, C5H5"}, "face": "Rh(211)", "about": "Part of a network of reactions for the thermal atomic layer deposition of Rh on itself. The slab was cut from the crystal at rev-vdW-DF2's lattice (a = 3.811 Å), and is 8.4 Å thick, with its lowest 50% of atoms held. It has (111) terraces three atoms wide, between (100) steps. In rev-vdW-DF2's tests of this slab with Cl, CO and an adatom, a finer k-mesh than the energies' moved an energy of adsorption by up to 0.02 eV (1.3%), a wider cell (where the site was the same) by 0.006 eV (0.4%), and more held layers by 0.03 eV (1.7%), where the percentages are of those energies' mean size. The clean slab has no moment in rev-vdW-DF2, but r²SCAN+rVV10 has a magnetic state that is 2 meV an atom lower, which isn't used.", "method": "Plane-wave PAW DFT in our DFT code. rev-vdW-DF2 made the structures and vibrations, from starts that learned potentials proposed, and r²SCAN+rVV10, optB88-vdW and RPBE are single points on those structures. optB88-vdW is close kin to rev-vdW-DF2, so their agreement shows little. RPBE has no dispersion, so it binds large fragments too weakly, to the slab and to each other. A star marks what is adsorbed. Energies are electronic, with no zero-point energy unless they say so. PET-MAD ran with D3 dispersion. The slab is Rh120, with its lowest 60 atoms held, in a cell of 1.78 nm² by 27.5 Å, with a dipole correction. Its k-mesh is 2×2 shifted for structures and 2×2 shifted for energies, which are extrapolated from a Gaussian smearing of 0.2 eV. Each energy had a search for lower electronic states. rev-vdW-DF2's also tested for a magnet, and the other methods have spin only where it found one. In a bond or a structure the slab's atoms are marked (s) and the layer's (l), and z is from the slab's highest atom under the layer alone. Atoms count as bonded within 1.22 times the sum of their covalent radii plus 0.1 Å, and hollows of different stacking aren't told apart. Wavenumbers are with the slab held still, so by the reduced mass the stretch of a bond to one of its atoms is too low, by up to about half where that atom is much the lighter. The layer is held still too, so the stretch of a heavy atom's bond to one of its light atoms can be several times too low. The layer's copies are spectators, and whatever the equation names is added to them. Every structure has that same count, which stay whole on the slab but are arranged anew, and its energy is taken against the layer alone, as its own search arranged it, which needn't be the lowest way. What is added can squeeze the spectators into the rest of a small cell, which can cost more than on a wide face at this coverage. Only a metal atom that is added, bare or in a complex, may bond to spectators, and not if one of its ligands is their like. Any other bond to one counts as another species, and so as another step. Whether such a layer would form, or last at a process's temperature, isn't tested here. Each reactant and product is at its lowest found, in a cell of its own with the whole layer. But Rh(cod)(Cp)* was sought by landing the free molecule, so a lower form may lie behind a barrier. A path may pass through such a form, and the values still count from the given one.", "the_layer_alone_in_rev-vdW-DF2": {"copies_by_their_bonds": {"H to 2 Rh": 10, "H to 3 Rh": 10}}, "search": "The learned potential PET-MAD began 32 scans, tried tops in 48 further arrangements of the spectators, and refined the lowest. DFT tried 3 of its lowest paths, and a lower one may exist. Moves between sites, of the spectators too, are taken to be faster than the step.", "known_errors": ["Against 15 barriers of small molecules on Ru, Rh, Ir and NiAl, derived from measurements (three are those of functionals that match molecular beams, one of them RPBE), the mean absolute error was 0.41 eV (46% of the mean size) in rev-vdW-DF2, 0.50 (55%) in r²SCAN+rVV10, 0.35 (39%) in optB88-vdW and 0.16 (18%) in RPBE. On average rev-vdW-DF2 put the 7 from the gas 0.56 eV (77%) too low, the 5 splittings on the surface 0.29 eV (31%) too low and the 3 recombinations 0.28 eV (22%) too high. In rev-vdW-DF2, 29 differences between them of over 0.2 eV (0.87 on average) were 58% off, and 86% had the right sign. So rev-vdW-DF2 missed our pass mark (0.2 eV and 25%, with differences under 50% off and 85% right in sign). RPBE met it. Trends between faces are barely tested. No measured case had a halogen, a precursor or a large ligand, or was on Mo or a silicide.", "In all 26 whole reactions that were checked against tabulated enthalpies (of metal halides, carbonyls and RuO₄), all four methods put the way from the gaseous precursor to the film too far uphill, by a mean 1.6 to 1.9 eV a molecule (47% to 57% of the mean size). Their spread doesn't show this error, and how it's shared among the steps is unknown.", "That check is of clean faces. Among spectators only two values were checked, water's binding among O on Ru and CO's barrier to burning among O on Rh (with 0.44 of a layer, against the measured 0.5), and the mean absolute error was 0.18 eV (20% of the mean size) in rev-vdW-DF2, 0.33 (37%) in r²SCAN+rVV10, 0.18 (21%) in optB88-vdW and 0.27 (30%) in RPBE. These are too few for a pass.", "A lower arrangement may exist. A fragment that is no step's reactant has seldom had such a start.", "Of 161 random states and tops on covered faces, a search twice as long from another seed found one lower by over 0.1 eV for 29 (18%), by 1.12 eV at most, and only a higher one for 25. It found one for 1 of the 2 that had none.", "In 14 random cases with no spin in the narrower cells, VASP's r²SCAN+rVV10 gave the saddles' heights over their two ends within 0.008 eV of this program's on average (1.0% of their mean size), and 0.04 eV at worst."], "outcome": "The top is a saddle that was converged on DFT's forces, with a negative curvature along its mode. DFT relaxations from its two sides gave the structures before and after it. Those could stop at 0.05 eV/Å, so either may be a shelf and no true minimum. It's the highest point of a path of several stages, not all of which DFT followed.", "top_above_the_reactants_eV": {"covered": {"rev-vdW-DF2": 1.79, "r²SCAN+rVV10": 1.77, "optB88-vdW": 1.93, "RPBE": 2.15, "range": "0.38 eV, 20% of their mean size (0.16 eV without RPBE)"}}, "top_above_the_free_molecule_eV": {"covered": {"rev-vdW-DF2": -0.6, "r²SCAN+rVV10": -1.25, "optB88-vdW": -0.49, "RPBE": 2.61, "range": "3.86 eV, 312% of their mean size (0.76 eV without RPBE)", "signs": "differ, but only by RPBE's"}, "clean": {"rev-vdW-DF2": -2.71, "r²SCAN+rVV10": -3.29, "optB88-vdW": -2.7, "RPBE": 0.39}}, "entrance": "PET-MAD pressed the molecule through the layer onto the slab and lifted it off in several ways, and DFT relaxed only the highest point of the lowest one or two, with the height of its centre held and springs that keep its bonds from stretching far, which can raise it. A point whose layer then moved by over 0.8 Å is passed over, so the easiest way in may be lower. It lay 2.2 Å from the slab, and at -0.85 eV against the free molecule in rev-vdW-DF2. So no clear barrier over the gas was seen, but the potential may hide one further in. The layer moved by up to 0.6 Å in that relaxation, so a point further in may lie higher.", "rates": {"about": "By transition-state theory, at kT/h over the highest in free energy of the top and the two sides, with no tunnelling, diffusion or count of equivalent paths. Where two fragments meet, a constant is per site, and is to be multiplied by both coverages. The adsorbate's atoms vibrate harmonically on a rigid slab, with imaginary modes and those under 50 cm⁻¹ raised to that, which understates the entropy of what is loosely bound. They leave out the layer's own vibrations and the entropy of its arrangements. The products apart have no energy here, so no rise to them is counted.", "°C": [200, 300, 400], "forward": {"rev-vdW-DF2_zero_point_change_to_the_top_eV": -0.16, "rev-vdW-DF2_prefactor_over_the_top_at_300_°C_per_s": "9.0e+12", "log10_rate_constant_per_s": {"rev-vdW-DF2": [-4.5, -1.4, 0.8], "r²SCAN+rVV10": [-4.3, -1.2, 0.9], "optB88-vdW": [-6.1, -2.7, -0.3], "RPBE": [-8.3, -4.5, -1.9], "range": [4.0, 3.3, 2.8], "range_without_RPBE": [1.8, 1.5, 1.2]}}, "from_the_gas": {"about": "Of an ideal gas that is trapped at every collision, and then either leaves or takes this step, on 15 sites a nm². It assumes a free way to where the path begins, which may be a ready hole in the layer, so the real chance may be orders of magnitude lower.", "collisions_per_site_and_s_at_10_Pa": [4900.0, 4400.0, 4100.0], "log10_chance_per_collision_if_the_way_in_is_free": {"rev-vdW-DF2": [0.0, -0.1, -0.5], "r²SCAN+rVV10": [0.0, 0.0, 0.0], "optB88-vdW": [-0.1, -0.6, -1.2], "RPBE": [-32.6, -27.8, -24.4], "range": [32.6, 27.8, 24.4], "range_without_RPBE": [0.1, 0.6, 1.2]}}}, "in_rev-vdW-DF2": {"apart": {"Rh(cod)(Cp)*": "Rh to 3 Rh; C to 1 Rh (×4)"}, "along_the_path": {"before": {"eV_against_the_top_on_the_structures_mesh": -0.68, "parting_Rh1–C12_Å": 2.2, "bonded": "Rh to 5 Rh; C to 2 Rh; C to 1 Rh (×5)"}, "top": {"eV_against_the_top_on_the_structures_mesh": 0.0, "parting_Rh1–C12_Å": 3.09, "bonded": "Rh to 5 Rh; C to 1 Rh (×6)"}, "after": {"eV_against_the_top_on_the_structures_mesh": -0.94, "parting_Rh1–C12_Å": 4.35, "bonded": "Rh to 5 Rh; C to 2 Rh (×2); H to 1 Rh; C to 1 Rh (×6)"}}, "at_the_top": {"bonds_to_the_slab_Å": {"Rh1–Rh(s)": [2.59, 2.59, 2.61, 2.61, 2.62], "C2–Rh(s)": [2.15], "C4–Rh(s)": [2.17], "C22–Rh(s)": [2.04], "C24–Rh(s)": [2.31], "C26–Rh(s)": [2.13], "C30–Rh(s)": [2.23]}, "own_bonds_Å": {"C2–C4": 1.47, "C4–C6": 1.52, "C6–C9": 1.55, "C9–C12": 1.5, "C12–C14": 1.35, "C14–C16": 1.5, "C2–C19": 1.52, "C16–C19": 1.55, "C22–C24": 1.47, "C24–C26": 1.47, "Rh1–C28": 2.09, "C26–C28": 1.5, "C22–C30": 1.48, "C28–C30": 1.47}, "bader_charge_e": -0.19, "bader_charges_e": {"Rh1": 0.12, "C2": -0.1, "C4": -0.1, "C6": 0.04, "C9": 0.05, "C12": -0.06, "C14": -0.06, "C16": 0.03, "C19": 0.05, "C22": -0.09, "C24": -0.09, "C26": -0.08, "C28": -0.1, "C30": -0.1}, "work_function_eV": {"the_layer_alone": 5.7, "with_it": 4.5}, "wavenumbers_cm-1": "42i 53 79 87 103 122 134 146 154 173 180 188 205 236 259 269 291 324 343 387 440 478 508 531 561 591 652 690 692 720 733 744 756 772 791 799 829 843 876 877 887 906 911 934 940 947 956 972 1004 1009 1022 1038 1079 1140 1163 1170 1181 1191 1207 1210 1216 1223 1265 1277 1282 1288 1299 1309 1322 1337 1363 1404 1411 1425 1454 1595 2863 2875 2881 2890 2899 2903 2911 2925 2938 2943 2955 2968 2970 2977 3004 3023 3036", "to_the_nearest_spectators_Å": ["H15–H(l) 2.21", "H18–H(l) 2.36", "H25–H(l) 2.66"], "structure_Å": "Rh1 0.00 0.00 0.71; C2 -3.61 2.73 1.98; H3 -4.69 2.76 1.77; C4 -3.14 1.33 2.05; H5 -3.98 0.62 1.89; C6 -2.26 0.81 3.17; H7 -1.90 -0.19 2.88; H8 -2.91 0.63 4.05; C9 -1.05 1.66 3.64; H10 -0.31 0.99 4.11; H11 -1.38 2.35 4.43; C12 -0.41 2.46 2.54; H13 0.45 2.03 2.01; C14 -0.81 3.70 2.21; H15 -0.26 4.23 1.43; C16 -1.89 4.47 2.92; H17 -1.54 4.78 3.92; H18 -2.06 5.41 2.36; C19 -3.25 3.74 3.06; H20 -4.04 4.51 3.08; H21 -3.30 3.23 4.04; C22 -0.25 -3.90 1.58; H23 -0.57 -4.69 2.28; C24 1.12 -3.92 1.05; H25 1.73 -4.81 1.23; C26 1.72 -2.59 1.27; H27 2.65 -2.58 1.86; C28 0.63 -1.69 1.77; H29 0.90 -1.04 2.63; C30 -0.60 -2.50 1.86; H31 -1.33 -2.29 2.65; Rh(s) -0.26 1.32 -1.53; Rh(s) 0.30 -1.34 -1.48; Rh(s) 2.13 0.40 -0.71; Rh(s) -2.37 0.88 0.08; Rh(s) -1.77 -1.83 0.09; Rh(s) -2.93 3.44 0.07; Rh(s) -1.36 -4.45 -0.05; Rh(s) 0.85 -3.99 -1.25; Rh(s) 2.64 -2.23 -0.62; H(l) 1.72 4.43 0.48; H(l) -1.75 6.35 0.21; H(l) 3.90 -6.13 0.45"}}, "notes": ["On the clean face, the reactants are still whole on both sides of the saddle, so it only changes how they're bound.", "In RPBE the reactant lies above the free molecule at this structure, so barriers and rates from that state mean little there."], "doubts": ["Some of these results are doubtful; see the notes after them."], "notes_on_the_results": {"doubts": ["Rh(cod)(Cp)* has a ring that lies on the surface, and holds its Rh by only one carbon, so it's well on the way to splitting.", "Rh(cod)(Cp)* on the clean face has a ring that lies on the slab, and holds its Rh by only one carbon, so it's well on the way to splitting."]}, "run_times": ["a search for a fragment's layers with the learned potential PET-MAD (162 atoms): 3,652 s on 16 vCPUs (AMD EPYC).", "anneals by molecular dynamics, and relaxations with a learned potential, and not DFT (140 atoms): 106 s on one shared H100.", "relaxations with a learned potential, and not DFT (140 atoms): 1 s on one shared H100.", "rev-vdW-DF2 relaxation of a slab in our DFT code, 4 runs (140 atoms): 114 to 231 s each on 16 vCPUs (AMD EPYC).", "rev-vdW-DF2 single point on a slab in our DFT code, with a search for lower electronic states, 4 runs (140 to 171 atoms): 77 to 1,601 s each on 16 vCPUs (AMD EPYC, Intel Xeon).", "a search for a fragment's poses with the learned potential PET-MAD (151 atoms): 1,930 s on 16 vCPUs (Intel Xeon).", "a search for a step's saddles with the learned potential PET-MAD, 2 runs (151 to 171 atoms): 3,404 to 4,213 s each on 16 vCPUs (AMD EPYC).", "a search for a fragment's poses among spectators with the learned potential PET-MAD (171 atoms): 2,215 s on 16 vCPUs (AMD EPYC).", "rev-vdW-DF2 search for a saddle and its ends in our DFT code, with the learned potential PET-MAD choosing the steps (171 atoms): 15,996 s on 16 vCPUs (Intel Xeon).", "r²SCAN+rVV10 single point on a slab in our DFT code, with a search for lower electronic states, 2 runs (140 to 171 atoms): 224 to 1,233 s each on 16 vCPUs (AMD EPYC, Intel Xeon).", "optB88-vdW single point on a slab in our DFT code, with a search for lower electronic states, 2 runs (140 to 171 atoms): 86 to 153 s each on 16 vCPUs (AMD EPYC).", "RPBE single point on a slab in our DFT code, with a search for lower electronic states, 2 runs (140 to 171 atoms): 63 to 296 s each on 16 vCPUs (AMD EPYC, Intel Xeon).", "rev-vdW-DF2 force constants of an adsorbate by finite differences in our DFT code, 6 runs (171 atoms): 1,554 to 5,980 s each on 16 vCPUs (AMD EPYC, Intel Xeon)."]}